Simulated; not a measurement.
{"formula": "BaAgAs", "space_group": "P6_3/mmc", "property": "core-level shift in X-ray photoemission", "of": {"line": "Ag 3d", "reference": "silver, in space group 225"}, "method": {"name": "r²SCAN without spin–orbit coupling, with a core electron taken out of one atom in a supercell of 108 atoms, and the valence electrons relaxed (ΔSCF). Our own script subtracts the reference crystal's result", "program": "VASP 6.6.1, with our DFT code and pydefect 0.10.1 for a charged supercell's images", "known_error": "In our tests on 31 lines of mostly covalent crystals with a gap and no oxygen or halogen, it missed the measured shifts by 0.3 eV on average, usually too high, and by about 0.9 in diamond, AlN and ZnS, while in ionic oxides most shifts were about 1 eV too high."}, "notes": ["The hole leaves the supercell charged. The screening part includes a correction of +0.10 eV for its periodic images, with the electrons' permittivity of 8.3 to 14.7 that our DFT code gives in r²SCAN.", "Counted from the valence band's top, as the known error's measurements of such crystals are too, a shift tells as much of that top as of the atom's charge. Counted from the Fermi level, as most spectra are, the line would lie higher by up to that top's real distance from the conduction band. The top is r²SCAN's, whose error differs between kinds of state, so a small shift between two crystals with unlike tops may be the functional's.", "A positive shift is a higher binding energy than the reference's. The initial-state part is from the level's depth in the ground state, and the screening part is positive where the hole is screened less well than in the reference. Satellites, vibrations and surfaces are left out.", "The level's depth is from the crystal's own cell, and the screening part from two runs of the supercell with the same settings, with the hole and without. There the hole's atom is a species of its own, and the others may have softer PAW files.", "The reference was calculated at its measured structure."], "caution": "The crystal's structure or ground state is in some doubt; see the notes after the results.", "values": {"binding_energy_from_the_valence_band_top_eV": 369.08, "binding_energy_shift_eV": 0.78, "initial_state_part_eV": 0.34, "screening_part_eV": 0.44, "counted_from": "the valence band's top", "reference_counted_from": "the Fermi level"}, "structure": {"cell": {"a": 4.608, "c": 8.907}, "sites": [["Ba", "2a", 0, 0, 0], ["Ag", "2c", "1/3", "2/3", 0.25], ["As", "2d", "1/3", "2/3", 0.75]], "relaxed_in": "r²SCAN+rVV10", "starting_structure": "a measured one from the Crystallography Open Database"}, "ground_state": {"method": "r²SCAN+rVV10", "program": "our DFT code", "energy_above_hull_meV_per_atom": 0, "magnetic_order": "none"}, "notes_on_the_results": {"notes": ["The remaining notes are on the crystal's structure and ground state.", "In r²SCAN+rVV10, a gap as narrow as this crystal's is often half the real one, or less."]}, "run_times": {"this_property": ["Our DFT code, r²SCAN DFPT permittivity and Born charges with their ground state (6 atoms, 256 k-points, 1,024-point non-uniform k-mesh for the field's response in a reduced basis): 85 s on 16 vCPUs (AMD EPYC).", "pydefect, image-charge correction: 2 s on 4 vCPUs (AMD EPYC).", "Its runs, timed or not, include those on its reference."]}}